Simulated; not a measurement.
{"formula": "RbI", "space_group": "Fm-3m", "property": "the volume at which its energy is least, and the bulk modulus", "method": {"name": "AFQMC on the volume, starting from the crystal as relaxed in r²SCAN+rVV10", "program": "Our DFT code; VASP 6.6.1", "by_quantity": ["bulk modulus: AFQMC, under hydrostatic pressure; in a supercell of 8 atoms, carried to the infinite crystal by the RPA", "volume: AFQMC; in a supercell of 8 atoms, carried to the infinite crystal by the RPA"], "in_general": "Auxiliary-field quantum Monte Carlo (AFQMC), without a constraint, in a supercell of up to 168 electrons, carried to the infinite crystal by Hartree–Fock and the random-phase approximation (RPA). It takes three volumes, without vibrations. For twelve simple crystals its volumes lay 0.9% above the measurements in Goldzak et al. (2022) on average, and r²SCAN's 1.2%. Its bulk moduli missed by 2% (at most 8%), and r²SCAN's by 3%. Our DFT code does the random walk, with harder atomic datasets than a ground state's, at their own cutoff. VASP gives Hartree–Fock and the RPA. Our own scripts choose the supercells, extrapolate in the basis and the k-mesh, and add the parts.", "caveats": ["Our DFT code calculated the energy by auxiliary-field quantum Monte Carlo (AFQMC) at 44.05, 48.69 and 53.81 Å³ per atom, in a supercell of 8 atoms at one k-point, with a basis made from PBEsol's orbitals. VASP carried it to the infinite crystal by the random-phase approximation (RPA) on Hartree–Fock orbitals.", "The errors are judged from the walk's noise, and from our tests on other crystals against measurements and in larger supercells."]}, "notes": ["Our DFT code calculated the energy by auxiliary-field quantum Monte Carlo (AFQMC) at 44.05, 48.69 and 53.81 Å³ per atom, in a supercell of 8 atoms at one k-point, with a basis made from PBEsol's orbitals. VASP carried it to the infinite crystal by the random-phase approximation (RPA) on Hartree–Fock orbitals.", "The errors are judged from the walk's noise, and from our tests on other crystals against measurements and in larger supercells. The curve's shape is r²SCAN+rVV10's: the volume takes only its slope from AFQMC, and the bulk modulus its curvature too."], "structure": {"cell": {"a": 7.303}, "sites": [["Rb", "4a", 0, 0, 0], ["I", "4b", 0.5, 0.5, 0.5]], "relaxed_in": "r²SCAN+rVV10", "starting_structure": "a measured one from the Crystallography Open Database"}, "values": {"volume_by_AFQMC_in_Å³_per_atom": 48.33, "correction_by_AFQMC_to_the_volume_in_%": -0.7, "bulk_modulus_by_AFQMC_in_GPa": 13}, "notes_on_the_results": {"notes": ["Volume by AFQMC: 48.33 ± 0.63 Å³ per atom, with the atoms at rest, which is 0.7% smaller than r²SCAN+rVV10's 48.69. That makes a = 7.285 ± 0.032 Å. The difference is no more than the error, so it doesn't settle which volume is the larger.", "Bulk modulus by AFQMC: 13 ± 2 GPa, at that volume. On the same path r²SCAN+rVV10 gives 13 GPa, at its own volume.", "From the smallest volume to the largest, AFQMC's energy changes by 2 meV per atom, and r²SCAN+rVV10's by −4. Of AFQMC's, Hartree–Fock gives −144, the RPA's correlation 123 and the walk 23.", "Found in the same way, and set against r²SCAN+rVV10's, the volume with Hartree–Fock alone is far over 5% larger, and with the RPA on Hartree–Fock orbitals it is about 2% larger."], "on_the_method": {"uncertainty_of_the_calculation": {"bulk modulus": "2.0 GPa", "volume": "0.63 Å³ per atom"}}}, "run_times": {"this_calculation": ["Our DFT code, PBEsol ground state (2 atoms, 36 k-points): 4 s on 4 vCPUs (Intel Xeon).", "Our DFT code, r²SCAN+rVV10 relaxation in a fixed cell, 3 runs (2 atoms, 7×7×7 k-mesh, 1 step): 11 to 17 s each on 4 vCPUs (Intel Xeon), summing to 43 s.", "Our DFT code, free-projection AFQMC energy with its PBEsol orbitals, 3 runs (8 atoms, 1 k-point, 56 correlated electrons, 182 orbitals): from 6.5 min (statistical error of 0.5 meV per atom) to 12 min (statistical error of 0.6 meV per atom) on 32 vCPUs (Intel Xeon), summing to 31 min."]}}